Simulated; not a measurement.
{"formula": "Ti2AlC", "space_group": "P6_3/mmc", "property": "sound speeds, the Debye temperature, and rough estimates of the thermal conductivity", "method": {"name": "Christoffel's equation for sound, starting from the crystal as relaxed in revPBE+D3", "program": "dft", "run_in": "revPBE+D3", "by_quantity": ["Debye temperature, longitudinal speed of sound, transverse speed of sound: revPBE+D3, from the elastic constants"], "in_general": "The elastic constants, from strained cells in the ground state's own method, give the speeds and the Debye temperature. Cahill's model gives the conductivity of a glass, and Slack's formula a rough one for the crystal, with no scattering calculated and the anharmonicity guessed from Poisson's ratio. In our test on 51 measured crystals, with r²SCAN's elastic constants, Slack's was typically off by a factor of 2.6, either way. The ground state's own program gives the stresses. Our own scripts fit the elastic constants to them, and apply the published formulas."}, "structure": {"cell": {"a": 3.01, "c": 13.479}, "sites": [["Ti", "4f", "1/3", "2/3", 0.5852], ["Al", "2c", "1/3", "2/3", 0.25], ["C", "2a", 0, 0, 0]], "relaxed_in": "revPBE+D3", "starting_structure": "a calculated one from the Materials Project"}, "values": {"longitudinal_sound_speed_of_a_polycrystal_in_km/s": 8.8, "shear_sound_speed_of_a_polycrystal_in_km/s": 5.54, "Debye_mean_of_the_sound_speeds_in_km/s": 6.1, "highest_sound_speed_in_any_direction_in_km/s": 8.87, "lowest_sound_speed_in_any_direction_in_km/s": 5.44, "acoustic_impedance_of_a_polycrystal_in_MRayl": 37.2, "Debye_temperature_from_the_elastic_constants_in_K": 768, "least_lattice_thermal_conductivity_at_300_K_by_Cahill's_model_in_W/(m_K)": 1.43, "lattice_thermal_conductivity_at_300_K_by_Slack's_formula_in_W/(m_K)": null}, "notes_on_the_results": {"notes": ["Sound, from the elastic constants by the DFT code's revPBE+D3: in a polycrystal 8.80 km/s lengthwise and 5.54 in shear, from a bulk modulus of 155 GPa, a shear modulus of 130 GPa and a density of 4.23 g/cm³. Its acoustic impedance is 37.2 MRayl.", "The three waves' speeds in km/s are 8.87, 5.60 and 5.56 along a; 8.56, 5.56 and 5.56 along c. Over all directions they range from 5.44 to 8.87.", "Debye temperature: 768 K, from a mean speed of 6.10 km/s, which is over the single crystal's directions and weights the slowest waves most.", "Cahill's model gives 1.43 W/(m K) at 300 K for the conductivity that its lattice would have as a glass, which is roughly the least that it could have.", "In revPBE+D3 it is a metal, whose electrons carry and scatter heat, so Slack's estimate is left out."]}, "run_times": {"this_calculation": ["revPBE+D3 relaxation in a fixed cell for the elastic constants, 4 runs (8 atoms, 2,420 k-points): from 8 s (3 steps) to 27 s (4 steps) on 16 vCPUs (AMD EPYC), summing to 71 s."]}}